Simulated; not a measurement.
{"formula": "Sr3Mg2Cu2P4", "space_group": "P-3m1", "property": "lattice thermal conductivity", "of": {"temperature_K": 300}, "method": {"name": "the phonons' Boltzmann equation with three-phonon, four-phonon and isotope scattering, and wave-like tunnelling between branches, on forces from r²SCAN", "program": "The DFT code, phono3py 4.13 and FourPhonon 1.3, with our own scripts for the force constants", "known_error": "In our test of r²SCAN near 300 K on 44 crystals that are bonded in three dimensions, it lay typically 13% above single crystals' measured values and 50% above polycrystals', and one in ten was off by a factor of 2."}, "notes": ["The crystal is taken as perfectly ordered, and any mixing of its elements on one kind of site, as in a solid solution, would usually lower the conductivity, and greatly if their masses differ widely.", "The conductivity is a mean over directions, for the perfect lattice as it is at 0 K, whether or not that survives to this temperature.", "The force constants were fitted to the forces in 92 randomly displaced supercells, with Born charges found by perturbation theory with r²SCAN.", "The strongest bonds set the cubic forces' share, which says little of a loosely held atom.", "The carriers' medians are weighted by the heat that each mode carries, and that of the free path needn't be the product of the other two. These medians follow whichever modes still carry the heat, so more scattering can raise them.", "Branches are counted from the lowest at each wavevector.", "The phonons' mesh has 675 wavevectors, and a listed mode's share of the heat is that of all its equivalent wavevectors together. The modes nearest Γ also stand for the longer waves that the mesh misses, so their shares, and those of the lowest frequencies, depend on the mesh.", "Tunnelling between branches is in the conductivity, and is left out of the shares of the heat and of the medians.", "An element's sites are numbered in the order in which the structure lists them.", "Wavevectors q are in the reciprocal axes of the conventional cell."], "values": {"conductivity_W_per_m_K": 4.2, "conductivity_by_axis_W_per_m_K": {"a": 4.7, "b": 4.7, "c": 3.2}, "isotopically_pure_conductivity_W_per_m_K": 4.2, "conductivity_in_100_nm_grains_W_per_m_K": 3.1, "conductivity_by_axis_within_one_100_nm_grain_W_per_m_K": {"a": 3.6, "b": 3.6, "c": 2.1}, "frequency_below_which_heat_is_carried_in_100_nm_grains_cm-1": {"50%": 80, "90%": 199}, "percent_of_heat_by_the_lowest_three_branches_in_100_nm_grains": 44, "lattice_thermal_diffusivity_mm2_per_s": 2.4, "isochoric_heat_capacity_MJ_per_m3_K": 1.76, "heat_carriers": {"median_free_path_nm": 27, "median_speed_km_per_s": 2.6, "median_lifetime_ps": 9.5, "percent_of_heat_capacity_that_carries_half_the_heat": 1.6}, "frequency_below_which_heat_is_carried_cm-1": {"50%": 70, "90%": 178}, "percent_of_heat_by_frequency_cm-1": {"0 to 25": 8, "25 to 50": 24, "50 to 75": 22, "75 to 100": 20, "100 to 125": 8, "125 to 150": 5, "150 to 175": 2, "175 to 200": 3, "200 to 225": 4, "over 225": 4}, "percent_of_heat_by_branch": {"1": 20, "2": 18, "3": 16, "4": 7, "5": 7, "6": 5, "7 to 33": 28}, "modes_that_carry_the_most_heat": [{"branch": 3, "at": "q = (1/15, 0, 0)", "equivalent_wavevectors": 6, "frequency_cm-1": 36, "speed_km_per_s": 5.6, "lifetime_ps": 24, "percent_of_heat": 4.6}, {"branch": 3, "at": "q = (0, 0, 1/3)", "equivalent_wavevectors": 2, "frequency_cm-1": 37, "speed_km_per_s": 5.0, "lifetime_ps": 49, "percent_of_heat": 3.7}, {"branch": 2, "at": "q = (1/15, 0, 0)", "equivalent_wavevectors": 6, "frequency_cm-1": 22, "speed_km_per_s": 3.4, "lifetime_ps": 45, "percent_of_heat": 3.2}, {"branch": 1, "at": "q = (1/15, 0, 0)", "equivalent_wavevectors": 6, "frequency_cm-1": 21, "speed_km_per_s": 3.4, "lifetime_ps": 46, "percent_of_heat": 3.2}, {"branch": 1, "at": "q = (0, 1/15, 1/3)", "equivalent_wavevectors": 6, "frequency_cm-1": 31, "speed_km_per_s": 3.1, "lifetime_ps": 35, "percent_of_heat": 2.1}, {"branch": 1, "at": "q = (1/15, 0, 1/3)", "equivalent_wavevectors": 6, "frequency_cm-1": 31, "speed_km_per_s": 3.1, "lifetime_ps": 33, "percent_of_heat": 2.1}, {"branch": 5, "at": "q = (1/15, 1/15, 1/3)", "equivalent_wavevectors": 12, "frequency_cm-1": 70, "speed_km_per_s": 4.6, "lifetime_ps": 9.6, "percent_of_heat": 2.0}, {"branch": 2, "at": "q = (1/15, 0, 1/3)", "equivalent_wavevectors": 6, "frequency_cm-1": 31, "speed_km_per_s": 3.2, "lifetime_ps": 22, "percent_of_heat": 1.4}], "heat_capacity_weighted_anharmonic_linewidth_percent_of_frequency": 1.6, "cubic_forces_at_classical_thermal_displacements_percent_of_harmonic": 19, "four_phonon_percent_of_heat_carrying_phonons_scattering": 6, "tunnelling_percent_of_conductivity": 4}, "structure": {"cell": {"a": 4.19, "c": 15.743}, "sites": [["Sr", "1a", 0, 0, 0], ["Sr", "2c", 0, 0, 0.2664], ["Mg", "2d", "1/3", "2/3", 0.4406], ["Cu", "2d", "1/3", "2/3", 0.8665], ["P", "2d", "1/3", "2/3", 0.1332], ["P", "2d", "1/3", "2/3", 0.6093]], "relaxed_in": "r²SCAN", "starting_structure": "a calculated one, made by putting other elements into a structure from the Materials Project or the Crystallography Open Database and relaxing it with the learned potential PET-OMat"}, "ground_state": {"method": "r²SCAN", "program": "dft", "energy_above_hull_meV_per_atom": 11, "magnetic_order": "none"}, "notes_on_the_results": {"notes": ["The conductivity would be 7% higher without four-phonon scattering, and 1% lower in the relaxation-time approximation.", "Our own correction for the longest sound waves, which phono3py's mesh samples poorly, gives 11% of the conductivity.", "The grains' walls are taken to scatter every phonon. The conductivity in grains includes 0.15 W/(m K) of tunnelling, which was calculated again with the walls' scattering added to the modes' widths. The values by axis within one grain include tunnelling.", "Tunnelling isn't calculated again for the mean values without four-phonon scattering and with one isotope of each element, but is held at 0.15 W/(m K).", "By the fitted force constants, the lowest optical mode at Γ is 65 cm⁻¹, moving the atoms mostly perpendicular to c, with 52% of its kinetic energy on Sr (52% on Sr2), 33% on Cu and 14% on P (11% on P1); and the lowest mode of the waves that double the cell, at A, is 35 cm⁻¹, moving the atoms mostly perpendicular to c, with 49% of its kinetic energy on Sr (29% on Sr1 and 21% on Sr2), 34% on Cu and 16% on P (15% on P1). Under 40 cm⁻¹ the fit can be off by tens of cm⁻¹, and can hide a weak instability. A mode can be low because its atoms are heavy, so these shares needn't show which atom is held most loosely.", "A separate calculation of its harmonic spectrum, by frozen waves, found no imaginary mode at its own wavevectors.", "The remaining notes are on the crystal's structure and ground state.", "At its size, the gap in r²SCAN is typically 20 to 40% too narrow, by our tests, and can be under half the real one."]}, "run_times": {"this_property": ["Drawing of randomly displaced supercells: 1 s on 4 vCPUs (AMD EPYC).", "r²SCAN single point, 64 runs: from 6 s (55 atoms, 4 k-points) to 33 s (55 atoms, 24 k-points) on 16 vCPUs (AMD EPYC), summing to 12 min.", "r²SCAN single point, 32 runs: from 20 s (33 atoms, 9 k-points) to 34 s (44 atoms, 6 k-points) on 4 vCPUs (AMD EPYC), summing to 14 min.", "r²SCAN DFPT permittivity and Born charges with their ground state (11 atoms, 144 k-points, 576-point k-mesh for the density and further k-points of its own for the field's response): 68 s on 16 vCPUs (AMD EPYC).", "phono3py and FourPhonon, phonon Boltzmann transport with three-phonon scattering and randomly sampled four-phonon processes, after a fit of force constants to given forces (11 atoms, 675 three-phonon q-points): 2.6 min on 16 vCPUs (AMD EPYC).", "Together these used 5.2 vCPU-hours."]}}